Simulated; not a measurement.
{"formula": "InCrO3", "space_group": "Pnma", "property": "electric field gradients and quadrupole couplings", "method": {"name": "r²SCAN+U (U = 1 eV on Cr)", "program": "dft", "known_error": "In our tests on 74 crystals, none a known magnet or with a U, 83 quadrupole couplings lay typically 10% from the measured ones, but small ones can be far off, and in four salts with nearly degenerate d orbitals Fe's Mössbauer splittings were mostly 1.6 to 3 times too large."}, "notes": ["The gradients are for atoms at rest. Vzz is the tensor's principal value of largest size. A coupling is the size of eQVzz/h, for the isotope's tabulated quadrupole moment Q (Stone, IAEA, INDC(NDS)-0833, 2021). A site's number counts its element's sites in the structure's order.", "Spin–orbit coupling is left out, which can move the gradients at and beside In. In our tests it moved some heavy elements' by next to nothing, and Bi's in Bi₂Se₃ by over half.", "The gradients are those of the magnetic state, whose order, uneven filling of the orbitals or slight distortion can give a site a gradient or an asymmetry that the structure's symmetry forbids. Where it makes a site's atoms differ, the largest is given. An NQR line leaves out the hyperfine field of that order, which would split it.", "The remaining notes are on the crystal's structure and ground state.", "In our tests on oxides, the gap in r²SCAN with a U missed measured ones by 0.5 eV on average, and was about as often too wide as too narrow.", "r²SCAN+U can choose the wrong magnetic order, or give one to a crystal that really has none."], "structure": {"cell": {"a": 5.37, "b": 7.572, "c": 5.172}, "sites": [["In", "4c", 0.0612, 0.25, 0.4794], ["Cr", "4a", 0, 0, 0], ["O", "4c", 0.4415, 0.25, 0.6255], ["O", "8d", 0.1955, 0.5665, 0.6918]], "relaxed_in": "r²SCAN+U (U = 1 eV on Cr)", "starting_structure": "a calculated one from the Materials Project"}, "values": {"sites": {"In": {"Vzz_1e21_V_per_m2": -9.46, "asymmetry": 0.48, "Vzz_axis": "towards a neighbouring O", "isotope": "115In", "quadrupole_coupling_size_MHz": 177, "highest_NQR_line_MHz": 28.9}, "Cr": {"Vzz_1e21_V_per_m2": 2.33, "asymmetry": 0.24, "isotope": "53Cr", "quadrupole_coupling_size_MHz": 8.46, "highest_NQR_line_MHz": 4.27}, "O1": {"Vzz_1e21_V_per_m2": -3.94, "asymmetry": 0.18, "isotope": "17O", "quadrupole_coupling_size_MHz": 2.44, "highest_NQR_line_MHz": 0.728}, "O2": {"Vzz_1e21_V_per_m2": -3.02, "asymmetry": 0.64, "isotope": "17O", "quadrupole_coupling_size_MHz": 1.87, "highest_NQR_line_MHz": 0.524}}}, "ground_state": {"method": "r²SCAN+U", "program": "dft", "energy_above_hull_meV_per_atom": 39, "magnetic_order": "antiferromagnetic"}, "notes_on_the_results": {"notes": ["By Löwdin's projections, In's p orbital along the axis of Vzz holds 0.42 electrons, and the two across it 0.40 each on average. These counts move charge from anions to cations, so they compare only between sites with like neighbours, and to about 0.03 electron. So small an imbalance says little about the gradient."]}, "run_times": {"this_property": ["r²SCAN+U single point with electric field gradients (20 atoms, 200 k-points, spin-polarised): 19 s on 16 vCPUs (AMD EPYC).", "r²SCAN+U single point (20 atoms, 200 k-points, spin-polarised): 55 s on 16 vCPUs (Intel Xeon).", "Together these used 20 vCPU-minutes."]}}